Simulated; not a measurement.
{"formula": "Mg2CoH5", "space_group": "P4/nmm", "property": "electronic permittivity and Born charges", "method": {"name": "HSE06 perturbation theory, with the ions held, on the structure from r²SCAN", "program": "dft", "known_error": "In our tests of HSE06 on 19 crystals without moments, the electronic permittivity was typically 2% from the measured one, and at worst 35% too low."}, "notes": ["The indices and the reflectance, at normal incidence, hold well below the gap and above the vibrations, and the polarisability is by Clausius and Mossotti's relation. A single permittivity is a mean over directions, and the single index and the reflectance follow from the mean electronic permittivity. The principal indices are listed lowest first, and the birefringence is their spread.", "Tensors have x along a and y in the plane of a and b, and a Born tensor is that of the atom at its site's listed position, with a row for each direction of the field. An element's sites are numbered in the structure's order.", "The structure's stability wasn't tested in HSE06."], "caution": "Some of these results are doubtful; see the notes after them.", "structure": {"origin_choice": 2, "cell": {"a": 4.415, "c": 6.542}, "sites": [["Mg", "2a", 0.75, 0.25, 0], ["Mg", "2b", 0.75, 0.25, 0.5], ["Co", "2c", 0.25, 0.25, 0.2422], ["H", "2c", 0.25, 0.25, 0.0062], ["H", "8j", 0.0092, 0.0092, 0.2704]], "relaxed_in": "r²SCAN", "starting_structure": "a calculated one from the Materials Project"}, "values": {"electronic_permittivity": 6.27, "refractive_index": 2.5, "principal_refractive_indices": [2.38, 2.38, 2.737], "birefringence": 0.357, "reflectance_below_the_gap": 0.184, "electronic_polarisability_Å3_per_formula_unit": 9.7, "electronic_permittivity_tensor": [[5.66, 0, 0], [0, 5.66, 0], [0, 0, 7.49]], "born_charges_e": [{"site": "Mg1", "mean": 2.22, "tensor": [[2.1, 0, 0], [0, 2.1, 0], [0, 0, 2.47]]}, {"site": "Mg2", "mean": 1.82, "tensor": [[1.91, 0, 0], [0, 1.91, 0], [0, 0, 1.63]]}, {"site": "Co", "mean": -2.66, "tensor": [[-2.18, 0, 0], [0, -2.18, 0], [0, 0, -3.62]]}, {"site": "H1", "mean": -0.48, "tensor": [[-0.26, 0, 0], [0, -0.26, 0], [0, 0, -0.92]]}, {"site": "H2", "mean": -0.22, "tensor": [[-0.39, -0.35, 0], [-0.35, -0.39, 0], [-0.01, -0.01, 0.11]]}]}, "ground_state": {"method": "r²SCAN", "program": "dft", "energy_above_hull_meV_per_atom": 0, "magnetic_order": "none"}, "notes_on_the_results": {"notes": ["Where the gap without exact exchange is narrow or closed, as it is here, HSE06's electronic permittivity can be far off.", "The remaining notes are on the crystal's structure and ground state.", "In r²SCAN, a gap as narrow as this crystal's is often half the real one, or less."]}, "run_times": {"this_property": ["HSE06 single point (16 atoms, 36 k-points): 8 s on 16 vCPUs (AMD EPYC).", "HSE06 DFPT permittivity and Born charges with their ground state (16 atoms, 36 k-points, further k-points of its own for the field's response): 36 s on 16 vCPUs (AMD EPYC).", "Together these used 12 vCPU-minutes."]}}